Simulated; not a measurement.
{"material": "P-31m Ta₂N(10-10) on P6/mmm YSi₂(10-11)", "family": "joints between two conductors", "design": {"substrate": "YSi2 P6/mmm", "film": "Ta2N", "fit": 1}, "method": "One abrupt interface between two stoichiometric slabs in vacuum, at 0 K, with the film strained to the substrate. Indices are on the axes of each space group's standard setting. Each crystal was relaxed beforehand in r²SCAN+rVV10 in VASP. The learned potential PET-MAD ranked its faces and endings, and with D3 chose the arrangement, and but for magnetic metals and some other magnets set the film's thinning and inner displacements and each slab's far face, which DFT holds as they are. r²SCAN+rVV10 in our DFT code (PAW, 480 eV, dipole correction) relaxed up to 6 Å on each side of the interface, and the same atoms of each slab alone, for up to three pairs of endings. The values are those of the pair with the highest work of separation less the cost of its two cuts, which is the potential's less what the bare slabs gain in DFT.", "check_against_measurements": {"summary": "The works were compared with published values for 30 pairs. The 6 pairs of solid elements, whose values rest on estimated surface energies, were 0.27 J/m² off (root mean square), but the 24 of a metal on a carbide, nitride or boride, mostly measured as liquid drops and then raised by 28% (the median by which the solid metals' calculated surface energies exceed their liquids' measured surface tensions), were 1.3 J/m² too high on average, and their differences hardly beat predicting none (1.15 against 1.26 J/m²). The work functions of 41 faces, nearly all of elements, were 0.31 eV off, and 0.11 eV too low on average. Works between other compounds, and the distance, are unchecked. About a fifth of the library was added after this comparison: most of its magnets, ordered alloys and semimetals, every crystal of over 24 atoms, and those with Pr, Nd or a noble gas.", "properties": {"work of separation": {"bar": "missed, with an error in a change of 1.18 J/m², against a bar of 0.45 and 1.44 for predicting no change", "least_change_taken_as_resolved": "1.45 J/m²"}, "contact potential": {"bar": "missed, with an error in a change of 0.41 eV, against a bar of 0.30 and 0.82 for predicting no change", "least_change_taken_as_resolved": "0.45 eV"}}}, "warnings": ["Nothing tests how far the two crystals would react in time, or whether this interface could be grown. Other faces, endings or oxygen contents can give very different values."], "caution": "Some of these results are doubtful; see the notes after them.", "substrate": {"formula": "YSi2", "space_group": "P6/mmm", "lattice_lengths_A": [4.067, 4.067, 3.975], "face": "(10-11)", "cells_in_the_ending": 1, "outer_planes_before_relaxing": "Si, Y at 0.4 Å, Si at 0.9 Å, Si at 2.6 Å", "on_the_relaxed_bare_face": "each element's outermost atom lies at a depth of 0.0 Å for Si and 0.7 Å for Y", "bare_work_function_eV": 4.11}, "film": {"formula": "Ta2N", "space_group": "P-31m", "lattice_lengths_A": [5.279, 5.279, 4.923], "face": "(10-10)", "cells_in_the_ending": 1, "outer_planes_before_relaxing": "Ta₂N, Ta₂N at 1.5 Å", "on_the_relaxed_bare_face": "each element's outermost atom lies at a depth of 0.0 Å for N and 0.1 Å for Ta", "note": "The lattice lengths are the unstrained crystal's, and the bare levels the strained film's.", "bare_work_function_eV": 4.27}, "fit": "4 cells of Ta₂N(10-10) on 5 of YSi₂(10-11), with [1-210] along [10-1-2], in 108.0 Å² and 183 atoms; the film is strained by +3.2% and +0.6% in the plane and −1.8% along its normal", "values": {"work_of_separation_J_per_m2": 3.1, "shortest_distance_across_A": 1.94, "contact_potential_eV": 0.16}, "standard_errors": {}, "definitions": {"work_of_separation_J_per_m2": "The energy to part the interface into two relaxed slabs, with the film still strained.", "shortest_distance_across_A": "The shortest distance between an atom of the substrate and one of the film.", "contact_potential_eV": "The film's work function less the substrate's, on the bare faces that join."}, "search": ["the learned potential PET-MAD, with D3's dispersion, relaxed 32 placings, and has a work of separation of 3.33 J/m² for this one", "YSi₂ ends, before relaxing and in one cell of its face, in Si, Y at 0.4 Å, Si at 0.9 Å, Si at 2.6 Å", "Ta₂N ends, before relaxing and in one cell of its face, in Ta₂N, Ta₂N at 1.5 Å"], "other_endings": [], "bonding": "shortest distance across 1.94 Å (N–Si, the film's atom first); contacts within 1.17 times their covalent radii and 0.7 Å of both atoms' shortest: N–Si 0.9 per nm² at 1.94 Å, N–Y 4.6 per nm² at 2.40–3.04 Å, Ta–Si 14.8 per nm² at 2.45–2.98 Å, Ta–Y 2.8 per nm² at 3.15–3.22 Å", "structure": {"cell_A": [[0.0, 10.622, 0.0], [-10.167, 5.311, 0.0], [0.0, 0.0, 38.4]], "symbols": "Si Y Si Si Y Si Si Y Si Si Y Si Si Y Si Si Y Si Si Y Si Si Y Si Si Y Si Si Y Si Si Y Si Si Y Si Si Y Si Si Y Si Si Y Si Si Y Si Si Y Si Si Y Si Si Y Si Si Y Si Si Y Si Si Y Si Si Y Si Si Y Si Si Y Si Ta Ta N Ta Ta N Ta Ta N Ta Ta N Ta Ta N Ta Ta N Ta Ta N Ta Ta N Ta Ta N Ta Ta N Ta Ta N Ta Ta N Ta Ta N Ta Ta N Ta Ta N Ta Ta N Ta Ta N Ta Ta N Ta Ta N Ta Ta N Ta Ta N Ta Ta N Ta Ta N Ta Ta N Ta Ta N Ta Ta N Ta Ta N Ta Ta N Ta Ta N Ta Ta N Ta Ta N Ta Ta N Ta Ta N Ta Ta N Ta Ta N Ta Ta N", "substrate_atoms": 75, "positions_from_the_learned_potential_A": [[-6.1, 3.54, 6.57], [-4.07, 12.01, 7.28], [-4.06, 4.45, 7.39], [-6.1, 11.12, 9.34], [-6.1, 3.59, 9.76], [-4.06, 11.94, 10.19], [-4.07, 2.91, 11.93], [-6.1, 11.26, 12.37], [-6.1, 3.68, 12.81], [-5.9, 5.22, 14.67], [-4.08, 2.85, 14.92], [-6.21, 11.26, 15.36], [-6.19, 12.61, 17.32], [-8.23, 10.5, 17.51], [-4.06, 2.82, 17.8], [-4.07, 8.85, 6.57], [-2.04, 6.7, 7.28], [-2.03, 9.76, 7.39], [-4.07, 5.81, 9.34], [-4.06, 8.9, 9.76], [-2.03, 6.63, 10.19], [-2.03, 8.22, 11.93], [-4.07, 5.95, 12.37], [-4.07, 9.0, 12.81], [-4.1, 10.53, 14.56], [-2.07, 8.21, 15.0], [-4.2, 6.42, 16.12], [-3.03, 7.86, 17.78], [-6.27, 4.9, 17.76], [-1.75, 9.56, 18.95], [-2.03, 3.54, 6.57], [-0.01, 1.39, 7.28], [-10.16, 9.76, 7.39], [-2.03, 11.12, 9.34], [-2.03, 3.59, 9.76], [-10.16, 6.63, 10.19], [-0.0, 2.91, 11.93], [-2.03, 11.26, 12.37], [-2.03, 3.68, 12.81], [-2.21, 5.22, 14.67], [-10.15, 8.22, 14.95], [-1.95, 11.16, 15.32], [-2.02, 2.06, 17.03], [-4.08, 10.56, 17.48], [-0.09, 3.0, 17.84], [-10.17, 14.16, 6.57], [-8.14, 12.01, 7.28], [-8.13, 4.45, 7.39], [-10.17, 11.12, 9.34], [-10.16, 14.21, 9.76], [-8.13, 11.94, 10.19], [-8.13, 13.53, 11.93], [0.0, 5.95, 12.37], [-10.17, 14.31, 12.81], [-9.99, 15.81, 14.62], [-8.09, 13.54, 14.9], [-0.15, 6.09, 15.6], [-0.53, 7.52, 17.82], [-2.17, 4.98, 17.72], [-8.36, 13.41, 17.75], [-8.13, 8.85, 6.57], [-6.11, 6.7, 7.28], [-6.1, 9.76, 7.39], [-8.13, 5.81, 9.34], [-8.13, 8.9, 9.76], [-6.1, 6.63, 10.19], [-6.1, 8.22, 11.93], [-8.13, 5.95, 12.37], [-8.13, 9.0, 12.81], [-8.31, 10.56, 14.54], [-6.15, 8.29, 14.96], [-7.96, 6.05, 15.48], [-7.93, 7.68, 17.44], [-9.78, 5.44, 17.64], [-5.54, 7.96, 17.9], [-7.12, 7.02, 31.7], [-9.2, 14.22, 31.69], [-8.16, 5.31, 31.83], [-9.48, 6.21, 30.36], [-6.84, 4.4, 30.36], [-5.62, 7.96, 30.47], [-9.44, 14.14, 28.88], [-6.89, 7.1, 28.88], [-8.16, 5.31, 28.87], [-6.89, 4.43, 27.36], [-9.43, 6.18, 27.36], [-8.16, 7.97, 27.36], [-9.46, 14.18, 25.87], [-6.87, 7.06, 25.87], [-5.62, 5.31, 25.87], [-9.45, 6.19, 24.37], [-6.87, 4.44, 24.36], [-8.13, 13.28, 24.39], [-6.9, 7.09, 22.86], [-9.41, 14.15, 22.91], [-8.15, 5.31, 22.84], [-9.48, 6.18, 21.37], [-6.87, 4.42, 21.3], [-5.62, 13.26, 21.32], [-9.35, 14.13, 20.0], [-7.07, 7.09, 19.9], [-8.2, 5.3, 19.83], [-7.12, 12.33, 31.7], [-9.2, 8.91, 31.69], [-8.16, 10.62, 31.83], [-9.48, 11.52, 30.36], [-6.84, 9.71, 30.36], [-5.62, 13.27, 30.47], [-9.44, 8.83, 28.88], [-6.89, 12.41, 28.88], [-8.16, 10.62, 28.87], [-6.89, 9.75, 27.36], [-9.43, 11.5, 27.36], [-8.16, 13.28, 27.36], [-9.46, 8.87, 25.87], [-6.87, 12.38, 25.87], [-5.62, 10.62, 25.87], [-9.42, 11.49, 24.39], [-6.88, 9.74, 24.38], [-8.16, 7.96, 24.38], [-6.87, 12.41, 22.86], [-9.45, 8.84, 22.9], [-8.14, 10.62, 22.86], [-9.43, 11.5, 21.39], [-6.84, 9.76, 21.35], [-5.67, 7.94, 21.33], [-9.26, 8.85, 20.03], [-7.0, 12.39, 19.87], [-8.17, 10.63, 19.87], [-2.04, 7.02, 31.7], [-4.12, 3.6, 31.69], [-3.08, 5.31, 31.83], [-4.4, 6.21, 30.36], [-1.76, 4.4, 30.36], [-0.54, 7.96, 30.47], [-4.36, 3.52, 28.88], [-1.8, 7.1, 28.88], [-3.08, 5.31, 28.87], [-1.81, 4.43, 27.36], [-4.35, 6.18, 27.36], [-3.08, 7.97, 27.36], [-4.37, 3.56, 25.87], [-1.79, 7.06, 25.87], [-0.54, 5.31, 25.87], [-4.36, 6.19, 24.39], [-1.79, 4.42, 24.38], [-3.07, 2.64, 24.38], [-1.77, 7.08, 22.95], [-4.38, 3.54, 22.93], [-3.06, 5.31, 22.88], [-4.39, 6.2, 21.41], [-1.72, 4.41, 21.39], [-0.57, 2.61, 21.28], [-4.13, 3.6, 20.12], [-1.91, 7.1, 20.06], [-3.04, 5.35, 19.96], [-2.04, 1.71, 31.7], [-4.12, 8.91, 31.69], [-3.08, 10.62, 31.83], [-4.4, 11.52, 30.36], [-1.76, 9.71, 30.36], [-0.54, 2.65, 30.47], [-4.36, 8.83, 28.88], [-1.8, 1.79, 28.88], [-3.08, 10.62, 28.87], [-1.81, 9.75, 27.36], [-4.35, 11.5, 27.36], [-3.08, 2.66, 27.36], [-4.37, 8.87, 25.87], [-1.79, 1.75, 25.87], [-0.54, 10.62, 25.87], [-4.36, 11.5, 24.38], [-1.83, 9.75, 24.4], [-3.09, 7.97, 24.4], [-1.81, 1.8, 22.82], [-4.39, 8.84, 22.9], [-3.12, 10.65, 22.86], [-4.41, 11.48, 21.34], [-1.75, 9.74, 21.5], [-0.51, 7.96, 21.43], [-4.24, 8.77, 20.0], [-1.95, 1.79, 19.72], [-3.12, 10.61, 19.85]], "relaxed_positions_A": [[-6.1, 3.54, 6.57], [-4.07, 12.01, 7.28], [-4.06, 4.45, 7.39], [-6.1, 11.12, 9.34], [-6.1, 3.59, 9.76], [-4.06, 11.94, 10.19], [-4.07, 2.91, 11.93], [-6.1, 11.26, 12.37], [-6.1, 3.68, 12.81], [-5.84, 5.2, 14.69], [-4.07, 2.83, 14.96], [-6.23, 11.23, 15.38], [-6.23, 12.56, 17.36], [-8.11, 10.36, 17.58], [-4.07, 2.75, 17.88], [-4.07, 8.85, 6.57], [-2.04, 6.7, 7.28], [-2.03, 9.76, 7.39], [-4.07, 5.81, 9.34], [-4.06, 8.9, 9.76], [-2.03, 6.63, 10.19], [-2.03, 8.22, 11.93], [-4.07, 5.95, 12.37], [-4.07, 9.0, 12.81], [-4.13, 10.51, 14.57], [-2.04, 8.24, 14.97], [-4.17, 6.41, 16.17], [-2.98, 7.85, 17.79], [-6.32, 4.86, 17.81], [-1.72, 9.56, 19.03], [-2.03, 3.54, 6.57], [-0.01, 1.39, 7.28], [-10.16, 9.76, 7.39], [-2.03, 11.12, 9.34], [-2.03, 3.59, 9.76], [-10.16, 6.63, 10.19], [0.0, 2.91, 11.93], [-2.03, 11.26, 12.37], [-2.03, 3.68, 12.81], [-2.19, 5.21, 14.72], [-10.17, 8.23, 14.98], [-1.97, 11.18, 15.3], [-2.01, 2.03, 17.08], [-4.04, 10.54, 17.46], [-0.04, 2.88, 17.92], [-10.17, 14.16, 6.57], [-8.14, 12.01, 7.28], [-8.13, 4.45, 7.39], [-10.17, 11.12, 9.34], [-10.16, 14.21, 9.76], [-8.13, 11.94, 10.19], [-8.13, 13.53, 11.93], [0.0, 5.95, 12.37], [-10.17, 14.31, 12.81], [-10.0, 15.83, 14.56], [-8.08, 13.52, 14.9], [-0.16, 6.11, 15.73], [-0.52, 7.34, 17.96], [-2.16, 4.89, 17.83], [-8.42, 13.38, 17.74], [-8.13, 8.85, 6.57], [-6.11, 6.7, 7.28], [-6.1, 9.76, 7.39], [-8.13, 5.81, 9.34], [-8.13, 8.9, 9.76], [-6.1, 6.63, 10.19], [-6.1, 8.22, 11.93], [-8.13, 5.95, 12.37], [-8.13, 9.0, 12.81], [-8.35, 10.53, 14.6], [-6.14, 8.27, 14.95], [-7.93, 5.99, 15.43], [-7.96, 7.48, 17.38], [-9.93, 5.32, 17.43], [-5.6, 7.99, 17.9], [-7.15, 7.02, 31.78], [-9.23, 14.22, 31.77], [-8.2, 5.31, 31.91], [-9.52, 6.21, 30.44], [-6.87, 4.4, 30.44], [-5.65, 7.96, 30.55], [-9.47, 14.14, 28.96], [-6.92, 7.1, 28.96], [-8.19, 5.31, 28.95], [-6.92, 4.43, 27.44], [-9.47, 6.18, 27.44], [-8.19, 7.97, 27.44], [-9.49, 14.18, 25.95], [-6.91, 7.06, 25.96], [-5.65, 5.31, 25.95], [-9.49, 6.2, 24.43], [-6.91, 4.43, 24.43], [-8.17, 13.27, 24.46], [-6.93, 7.08, 22.92], [-9.44, 14.15, 22.96], [-8.19, 5.31, 22.92], [-9.52, 6.16, 21.42], [-6.9, 4.44, 21.37], [-5.66, 13.25, 21.38], [-9.39, 14.14, 20.02], [-7.12, 7.13, 19.96], [-8.23, 5.31, 19.96], [-7.15, 12.33, 31.78], [-9.23, 8.91, 31.77], [-8.2, 10.62, 31.91], [-9.52, 11.52, 30.44], [-6.87, 9.71, 30.44], [-5.65, 13.27, 30.55], [-9.47, 8.83, 28.96], [-6.92, 12.41, 28.96], [-8.19, 10.62, 28.95], [-6.92, 9.75, 27.44], [-9.47, 11.5, 27.44], [-8.19, 13.28, 27.44], [-9.49, 8.87, 25.95], [-6.91, 12.38, 25.96], [-5.65, 10.62, 25.95], [-9.46, 11.5, 24.45], [-6.91, 9.73, 24.45], [-8.19, 7.96, 24.45], [-6.89, 12.41, 22.93], [-9.5, 8.84, 22.98], [-8.18, 10.62, 22.94], [-9.47, 11.49, 21.44], [-6.88, 9.78, 21.42], [-5.71, 7.95, 21.37], [-9.31, 8.85, 20.15], [-7.05, 12.43, 19.94], [-8.21, 10.63, 19.96], [-2.07, 7.02, 31.78], [-4.15, 3.6, 31.77], [-3.11, 5.31, 31.91], [-4.43, 6.21, 30.44], [-1.79, 4.4, 30.44], [-0.57, 7.96, 30.55], [-4.39, 3.52, 28.96], [-1.84, 7.1, 28.96], [-3.11, 5.31, 28.95], [-1.84, 4.43, 27.44], [-4.38, 6.18, 27.44], [-3.11, 7.97, 27.44], [-4.4, 3.56, 25.95], [-1.82, 7.06, 25.96], [-0.57, 5.31, 25.95], [-4.39, 6.2, 24.46], [-1.83, 4.42, 24.47], [-3.1, 2.65, 24.45], [-1.8, 7.08, 23.01], [-4.42, 3.53, 22.99], [-3.1, 5.31, 22.96], [-4.43, 6.18, 21.47], [-1.79, 4.44, 21.47], [-0.63, 2.62, 21.35], [-4.18, 3.57, 20.2], [-1.95, 7.09, 20.12], [-3.08, 5.33, 20.03], [-2.07, 1.71, 31.78], [-4.15, 8.91, 31.77], [-3.11, 10.62, 31.91], [-4.43, 11.52, 30.44], [-1.79, 9.71, 30.44], [-0.57, 2.65, 30.55], [-4.39, 8.83, 28.96], [-1.84, 1.79, 28.96], [-3.11, 10.62, 28.95], [-1.84, 9.75, 27.44], [-4.38, 11.5, 27.44], [-3.11, 2.66, 27.44], [-4.4, 8.87, 25.95], [-1.82, 1.75, 25.96], [-0.57, 10.62, 25.95], [-4.4, 11.51, 24.45], [-1.85, 9.75, 24.46], [-3.13, 7.97, 24.46], [-1.86, 1.8, 22.9], [-4.43, 8.83, 22.96], [-3.15, 10.63, 22.94], [-4.41, 11.45, 21.4], [-1.77, 9.75, 21.56], [-0.53, 7.95, 21.48], [-4.28, 8.75, 20.04], [-1.98, 1.79, 19.78], [-3.12, 10.58, 19.92]], "largest_force_eV_per_A": 0.037}, "notes_on_the_results": {"warnings": ["The joined cell has rearranged, moving an atom of Si in YSi₂ by 1.6 Å, and another search could end elsewhere."]}, "run_times": ["structure search with the learned potential PET-MAD and D3 (183 atoms): 210 s on 16 vCPUs (AMD EPYC).", "r²SCAN+rVV10 relaxation of a slab in our DFT code, 3 runs (75 to 183 atoms): 122 to 648 s each on 16 vCPUs (Intel Xeon).", "r²SCAN+rVV10 single point of a slab in our DFT code (183 atoms): 213 s on 60 vCPUs (AMD EPYC).", "r²SCAN+rVV10 single point of a slab in our DFT code, 2 runs (75 to 108 atoms): 111 to 516 s each on 16 vCPUs (Intel Xeon)."]}